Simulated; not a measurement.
{"property": "XPS core-level shifts at a defect", "host": "monoclinic HfO₂", "formula": "HfO2", "space_group": "P2_1/c", "defect": "Si on a site of Hf next to an interstitial Cu", "symbol": "Si_Hf–Cu_i(-1)", "charge": -1, "series": ["Core-level shifts of Cu in monoclinic HfO₂", "Core-level shifts of Si in monoclinic HfO₂", "Core-level shifts of the host's atoms around a guest on a site of Hf next to an interstitial Cu in monoclinic HfO₂"], "method": "Every value is calculated by DFT, and not measured, in the plane-wave PAW program VASP 6.6.1. The cell has 144 sites, on a lattice from r²SCAN in our DFT code, with one mean-value k-point, a cutoff of 410 eV, a finer grid for the density than usual and the PAW files Cu, Hf_sv_GW, O and Si_GW. The start is the lowest state of this charge in an earlier search of many sites, shapes and spins, in r²SCAN and HSE06. Its relaxation is in the meta-GGA r²SCAN, as a closed shell. That state's bonds, charges and core levels are used to choose at most three atoms, within 5.5 Å of the defect. On that structure, r²SCAN, the screened hybrid HSE06 and the GGA PBEsol give each one's binding energy as the difference of two total energies (ΔSCF), without and with a whole core hole. Its electron leaves the cell, the valence electrons relax, and the atoms and the other core electrons are held. The hole has no spin, and there is no spin–orbit coupling. Such an energy holds a constant of the PAW file, so only its shift is given, from a reference in the same supercell. Our own code aligns each cell with the perfect one by its far atoms' core levels, and takes out the potential of a charged defect's images, as Kumagai and Oba's point charges (Phys. Rev. B 89, 195205) in the crystal's calculated static permittivity. Bader charges are from critic2, with the smooth valence density summed in the whole density's basins, so they can differ from all-electron ones. The warm-ups start from neutral atoms' density, which in a charged cell draws a harmless warning from VASP's mixer (BRMIX).", "definitions": "A positive shift is to a higher binding energy. It's that between two peaks of one sample, with one Fermi level, in the limit of few defects. A defect that moves the Fermi level also moves all the peaks together, which isn't counted. A charged defect's own potential is counted, with no screening by free carriers or by a nearby defect of the other sign. The initial-state part is from the Kohn–Sham core level in the ground state, and the screening part is the rest, which is negative where the electrons screen the hole better than at the reference. The final state is the one that an SCF with a closed shell reached, and there are no satellites, widths or intensities. Few atoms lie beside a dilute defect, so a shift doesn't show that its peak could be seen. A small v is a vacancy.", "lab_check": "This method missed its lab check, whose mark was a mean miss of 25%. On 36 shifts of a host's atom with one or two known bonds changed, r²SCAN's mean miss was 0.63 eV, or 56% of the measured shifts' mean size (59% in HSE06 and 52% in PBEsol). Of the 34 that were measured at 0.3 eV or more, it gave 33 the right sign and 1 almost no shift, but it gave the smaller shift of Si–H in silicon the wrong sign. All are lines of O, C, Si, Ge or As, so no metal's line was checked, and none was measured at a lone defect in a bulk crystal. They are of the same bond at a surface, at an interface or in a film, where its strain, screening and charge differ. Our shift was too large in 13 of the 14 where our defect was charged (mostly O–H), and too small in 15 of the 22 where it was neutral. On 6 shifts between two forms of a guest, mostly in heavily doped or implanted samples, r²SCAN's mean miss was 2.55 eV (89%), with every sign right. Most of that miss is from two shifts in SiO₂ between forms of opposite charge, which it made about 2.5 times too large.", "known_error": "In our tests in r²SCAN, a cell about twice as large moved 35 shifts at 16 charged defects by a mean 0.02 eV (1.5% of their mean size) and at most 0.08, and 12 shifts at 6 neutral ones by a mean 0.04 eV (6%) and at most 0.15, at a deep defect in silicon. A cutoff of 600 eV with harder PAW files for the light elements moved 20 shifts by a mean 0.01 eV (0.7%). Like atoms' core levels in the perfect cells differ by up to 0.04 eV, and mostly by under 0.01, so a shift of under 0.1 eV means little. Searching 61 defects again, with three times the random moves, found a lower state at 7 of their 183 stable charges (4%).", "notes": ["In our tests on a few gas molecules, the frozen core of this PAW file for Si made Si 2p shifts about 10% larger than all-electron ΔSCF's in PySCF with bonds to F or Cl, and about 20% with bonds to O."], "lines": [{"line": "Cu 2p", "atom": "Cu1", "which": "the defect's own Cu", "neighbours_in_r²SCAN": "5 O at 2.04 to 2.42 Å, 1 Si at 2.16 Å and 3 Hf at 2.73 to 2.80 Å", "Bader_charge_in_r²SCAN_e": 0.39, "against": "the line of Cu_Hf(-3) in the same crystal", "shift_eV": {"r²SCAN": 1.62, "HSE06": 1.62, "PBEsol": 1.61}, "agreement_between_methods": "The three methods agree on the sign. They span 0.01 eV, or 1% of their mean size.", "parts_in_r²SCAN_eV": {"initial_state": 2.12, "screening": -0.5}, "alignment_and_images_included_in_r²SCAN_eV": 0.49, "reference_sites_in_r²SCAN": [{"neighbours": "4 O at 1.96 to 2.48 Å", "Bader_charge_e": 0.78}]}, {"line": "Si 2p", "atom": "Si2", "which": "the defect's own Si", "neighbours_in_r²SCAN": "3 O at 1.68 to 1.73 Å and 1 Cu at 2.16 Å", "Bader_charge_in_r²SCAN_e": 2.12, "against": "the line of Si_Hf(0) in the same crystal", "shift_eV": {"r²SCAN": -2.85, "HSE06": -2.93, "PBEsol": -2.55}, "agreement_between_methods": "The three methods agree on the sign. They span 0.38 eV, or 14% of their mean size.", "parts_in_r²SCAN_eV": {"initial_state": -2.52, "screening": -0.33}, "alignment_and_images_included_in_r²SCAN_eV": -0.1, "reference_sites_in_r²SCAN": [{"neighbours": "4 O at 1.65 to 1.73 Å", "Bader_charge_e": 3.17}]}, {"line": "O 1s", "atom": "O4", "which": "the O whose bonds the defect changes most, or one of several such, which is on or near a site of its own, 1.7 Å from the nearest part of the defect", "neighbours_in_r²SCAN": "1 Si at 1.69 Å and 2 Hf at 2.09 to 2.15 Å", "Bader_charge_in_r²SCAN_e": -1.49, "against": "the line of O on the same kind of site in the perfect crystal", "shift_eV": {"r²SCAN": 0.55, "HSE06": 0.5, "PBEsol": 0.51}, "shift_from_the_mean_line_of_all_its_sites_eV": {"r²SCAN": 0.3, "HSE06": 0.24, "PBEsol": 0.28}, "agreement_between_methods": "The three methods agree on the sign. They span 0.05 eV, or 10% of their mean size.", "parts_in_r²SCAN_eV": {"initial_state": 0.33, "screening": 0.22}, "alignment_and_images_included_in_r²SCAN_eV": -0.15, "reference_sites_in_r²SCAN": [{"share": 0.5, "neighbours": "4 Hf at 2.14 to 2.25 Å", "Bader_charge_e": -1.36, "shift_from_the_mean_eV": 0.24}, {"is_this_atom's": true, "share": 0.5, "neighbours": "3 Hf at 2.04 to 2.14 Å", "Bader_charge_e": -1.3, "shift_from_the_mean_eV": -0.24}]}], "structure_in_r²SCAN": {"shape": "One Cu lies between the sites, with 5 O at 2.04 to 2.42 Å, 1 Si at 2.16 Å and 3 Hf at 2.73 to 2.80 Å. One Si lies 0.68 Å from a 7-fold site of Hf, with 3 O at 1.68 to 1.73 Å and 1 Cu at 2.16 Å. Those two atoms are 2.16 Å apart.", "largest_force_eV_per_Å": 0.03, "triplet_above_the_closed_shell_at_this_structure_and_k_point_eV": 1.71, "nearest_and_most_shifted_atoms": {"columns": "atom, x, y and z (Å from the defect's middle), Bader charge (e), and initial-state shift (eV; Cu 2p, Hf 4f, O 1s and Si 2p) from its own site in the perfect crystal, or for one of the defect's own atoms from its reference", "rows": ["Cu1 -1.050 -0.110 -0.226 +0.39 +2.12", "Si2 1.050 0.110 0.226 +2.12 -2.52", "O3 1.684 1.380 -0.682 -1.49 +0.16", "O4 2.289 -1.033 0.307 -1.49 +0.33", "O5 1.273 0.667 1.847 -1.48 +0.30", "O6 -0.897 1.132 -1.841 -1.30 -0.42", "O7 -1.484 1.297 1.316 -1.31 -0.62", "O8 -2.908 -1.072 0.267 -1.30 +0.06", "O9 -0.355 -1.768 -1.591 -1.29 -0.72", "O10 -0.918 -1.896 1.398 -1.30 -0.77", "Hf11 -1.779 -2.736 -0.397 +2.64 -0.24", "Hf12 -1.783 2.528 -0.366 +2.62 -0.31", "Hf13 -2.228 -0.523 2.275 +2.64 -0.33", "Hf14 -1.361 -0.556 -3.035 +2.63 -0.35", "Hf15 2.968 -0.545 2.287 +2.63 -0.01", "O16 -3.542 1.449 -0.645 -1.30 -0.22", "O17 -2.661 -1.975 -2.269 -1.29 -0.52", "Hf18 -0.019 -3.162 2.671 +2.64 -0.43", "Hf19 0.837 -3.106 -2.578 +2.65 -0.39", "O20 -1.150 -4.291 0.992 -1.35 -0.38"]}, "references": {"Cu_Hf(-3)": "One Cu lies 0.73 Å from a 7-fold site of Hf, with 4 O at 1.96 to 2.48 Å.", "Si_Hf(0)": "One Si lies 0.52 Å from a 7-fold site of Hf, with 4 O at 1.65 to 1.73 Å."}, "primitive_cell_Å": ["5.1136 0.0000 -0.0068", "0.0000 5.1816 0.0000", "-0.8647 0.0000 5.2237"], "supercell_matrix": [[-1, 2, -1], [1, 2, 1], [2, -1, -1]], "nearest_image_Å": 12.4}, "run_times": ["r²SCAN relaxation in VASP, with core levels and a triplet's single point, 3 runs (144 to 145 atoms): 1,021 to 3,014 s each on 16 vCPUs (AMD EPYC, Intel Xeon).", "r²SCAN relaxation of the perfect cell in VASP, with core levels (144 atoms): 401 s on 16 vCPUs (AMD EPYC).", "r²SCAN single point in VASP, and its Bader charges in critic2, 4 runs (144 to 145 atoms): 394 to 675 s each on 16 vCPUs (AMD EPYC).", "r²SCAN single points without a core hole and with each, in VASP, from a semilocal warm-up, 4 runs (144 to 145 atoms): 332 to 1,187 s each on 16 vCPUs (AMD EPYC, Intel Xeon).", "HSE06 single point without a core hole, in VASP, from a semilocal warm-up, 4 runs (144 to 145 atoms): 1,277 to 1,944 s each on 16 vCPUs (AMD EPYC, Intel Xeon).", "HSE06 single point with a core hole, in VASP, from a semilocal warm-up, 7 runs (144 to 145 atoms): 1,078 to 2,239 s each on 16 vCPUs (AMD EPYC, Intel Xeon).", "PBEsol single points without a core hole and with each, in VASP, from a semilocal warm-up, 4 runs (144 to 145 atoms): 305 to 701 s each on 16 vCPUs (AMD EPYC).", "PBEsol single point without a core hole, in VASP, from a semilocal warm-up (144 atoms): 178 s on 16 vCPUs (AMD EPYC)."]}